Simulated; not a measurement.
{"formula": "C9H5CrFO3", "space_group": "P2_1/c", "property": "Bader charges", "method": {"name": "r²SCAN+rVV10, with Bader's analysis of the density", "program": "our DFT code", "known_error": "In our tests on over 100 crystals, our DFT code's and VASP's mean charges of an element differed by 0.01 e in the median, and by about 0.3 e at most, in perchlorates, where our DFT code's match a calculation with all the electrons."}, "notes": ["Sites are numbered by element in the order of the structure's list, and are given only where an element's atoms differ by 0.05 e or more.", "A Bader charge is not an oxidation state: in a salt it's usually smaller, and in an alloy it also counts how the atoms share the space.", "Our own script averages the atoms' charges, and gives any maximum of the density on a bond between two like atoms of a non-metal or metalloid to those atoms.", "The remaining notes are on the crystal's structure and ground state.", "In a crystal of molecules, the gap in r²SCAN+rVV10 was typically 35 to 45% narrower than by G₀W₀ in our tests."], "structure": {"cell": {"a": 6.309, "b": 10.892, "c": 12.384, "beta": 102.13}, "sites": [["Cr", "4e", 0.0104, 0.2452, 0.3948], ["H", "4e", 0.1266, 0.6631, 0.8985], ["H", "4e", 0.2321, 0.5205, 0.0598], ["H", "4e", 0.2663, 0.5254, 0.6159], ["H", "4e", 0.3558, 0.6064, 0.2491], ["H", "4e", 0.3721, 0.6679, 0.7774], ["C", "4e", 0.1275, 0.1616, 0.8004], ["C", "4e", 0.1568, 0.1157, 0.3539], ["C", "4e", 0.1856, 0.6978, 0.981], ["C", "4e", 0.1995, 0.6745, 0.4995], ["C", "4e", 0.2447, 0.6189, 0.0718], ["C", "4e", 0.2401, 0.2154, 0.004], ["C", "4e", 0.264, 0.6239, 0.6045], ["C", "4e", 0.3154, 0.6675, 0.1792], ["C", "4e", 0.3225, 0.7053, 0.6952], ["O", "4e", 0.2051, 0.1034, 0.7404], ["O", "4e", 0.2508, 0.0339, 0.3261], ["O", "4e", 0.3817, 0.1874, 0.0759], ["F", "4e", 0.1431, 0.5998, 0.4124]], "relaxed_in": "r²SCAN+rVV10", "starting_structure": "a measured one from the Crystallography Open Database"}, "values": {"mean_charges_e": {"Cr": 1.18, "H": 0.13, "C": 0.29, "O": -1.23, "F": -0.68}, "charges_of_unlike_sites_e": {"C1": 0.86, "C2": 0.85, "C3": -0.09, "C4": 0.46, "C5": -0.1, "C6": 0.84, "C7": -0.07, "C8": -0.09, "C9": -0.09}, "mean_basin_volumes_Å3": {"Cr": 9.0, "H": 5.8, "C": 10.2, "O": 19.2, "F": 16.0}}, "ground_state": {"method": "r²SCAN+rVV10", "program": "our DFT code", "energy_above_hull_meV_per_atom": 417, "magnetic_order": "none"}, "notes_on_the_results": {"notes": ["The basins leave out 2% of the cell, where the density is under 0.001 electrons per bohr³.", "The remaining notes are on the crystal's structure and ground state.", "Its volume ends 5% smaller than in the measured structure from which it began. The calculation leaves out thermal and zero-point expansion."]}, "run_times": {"this_property": ["Our DFT code, r²SCAN+rVV10 single point with Bader charges (76 atoms, 54 k-points): 1.7 min on 16 vCPUs (Intel Xeon)."]}}